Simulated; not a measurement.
{"title": "On α-PdCl₂(110), one Pd atom takes 2 NMe₂ in exchange for the surface's halide", "sort": "ligand exchange", "process": "A model of a step in thermal atomic layer etching. Materials and reagents are varied systematically, so this pair needn't be a known or workable etch.", "surface": "α-PdCl₂(110). The reacting atom is one of the top Pd atoms, chosen for its low coordination. It starts with 4 Cl as neighbours, of which no Cl is terminal.", "notation": "Each energy is that of its equation's right side less the left, so it's negative where energy is released. What isn't in square brackets is a gas. NMe₂ is dimethylamide.", "series": [{"series": "On chlorides, heavier halides and chlorinated surfaces, a metal atom takes 2 NMe₂ in exchange for the surface's halide", "what_changes": "the surface", "here": "α-PdCl₂(110)"}, {"series": "On α-PdCl₂(110), one Pd atom takes 2 of an anionic ligand in exchange for the surface's halide", "what_changes": "the ligand", "here": "NMe₂"}, {"series": "On α-PdCl₂(110), one Pd atom takes one NMe₂ after another", "what_changes": "their number", "here": 2}, {"series": "On chlorides, heavier halides and chlorinated surfaces, a metal atom takes as many NMe₂ as its valence", "what_changes": "the surface", "here": "α-PdCl₂(110)"}], "method": {"slab": "The slab was cut from the crystal, at r²SCAN+rVV10's lattice, as a stoichiometric and nonpolar one whose ending the learned potential PET-MAD chose. Both its sides were relaxed in r²SCAN+rVV10 before its lowest atoms were held. For this record DFT relaxed all but the 20 held atoms of the slab's 72 (Pd₂₄Cl₄₈), in a periodic cell of 13.30 by 13.30 Å at 61° (1.55 nm²) that is 30 Å high.", "dft": "Plane-wave PAW DFT in our DFT code, with a cutoff of 570 eV (around which the plane waves fade out), a 2×2 mesh of k-points shifted from Γ by 0.5 and 0.5 of a step, Gaussian smearing of 0.02 eV and a dipole correction. Each gas is one molecule in a box, at the same cutoff. Structures were converged on r²SCAN+rVV10's own forces, to 0.03 eV/Å unless a doubt says otherwise, by our optimiser, in which a learned potential only chooses the next point. Each energy is then a single point with a search for lower electronic states, magnetic ones included. The values in HSE06-D3(BJ), rev-vdW-DF2 and RPBE are such single points on r²SCAN+rVV10's structures, and not those methods' own minima or saddles. RPBE has no dispersion term, so can put a state that dispersion binds, as it does a large adsorbed molecule, far too high.", "search": "Each changed surface was searched with the potential PET-MAD-S 1.6, learned from r²SCAN without spin, with D3(BJ) added, in 144 to 624 relaxations from random starts, short hot dynamics, ligands placed anew and hops of anions. Only forms in which every ligand is whole and bonded to the reacting atom, and no other metal atom has moved by over 1.6 Å, were counted. Those counts include a deeper search, from new starts and with more moves of anions, for the surface with 2 NMe₂ on its Pd atom and 2 Cl fewer and the surface without its Pd atom and 2 Cl. The vacancy was also searched without the limit on moves. Molecules' shapes and spins were searched with the learned potential OrbMol-v2. DFT relaxed the lowest one or few of each, and its own lowest is given. A lower form may exist.", "crystal": "The bulk crystal is PdCl₂ in the space group Pnnm, relaxed in r²SCAN+rVV10, with a 6×2×6 mesh of k-points."}, "known_errors": ["This sort missed our check against the temperatures at which chlorosilanes and TiCl₄ begin to etch fluoride powders, which tests only an order. Over 17 cases, the energy of an atom's whole removal from one flat face in r²SCAN+rVV10 put 28 of 38 like pairs (74%) in the measured order, where the mark was 75% and chance gives 50%. Those cases rest on seven slabs, and no other ligand or sort of surface was tested.", "A search with twice the effort and another seed led DFT to a form of one of the changed surfaces over 0.1 eV lower in 11 of 46 repeated cases (by up to 1.33 eV). Those repeats were made without any deeper search. On halides, slabs with 1.5 to 2.1 times the atoms changed 12 cases' energies by 0.076 eV on average (2.1% of their mean size), and by at most 0.22. VASP, on the same structures and where it found the same total moments, changed 26 cases' energies by 0.035 eV on average (1.3% of their mean size), and by at most 0.18. A finer k-mesh changed 24 cases' energies by 0.007 eV on average (0.2% of their mean size), and by at most 0.08.", "With two or more ligands on the atom, one search alone can miss a far lower form. ", "Molecules and crystals passed our check of the changes between like cases, against measured or tabulated enthalpies, which include the vibrations that these energies lack. r²SCAN+rVV10's mean errors, with their shares of the enthalpies' mean size, were 0.17 eV (5%) for 19 sublimations of halides, 0.10 eV (9%) for 13 gaseous dimers and adducts, 0.31 eV (33%) for 9 gas reactions that each exchange two to four F for Cl (half of it from InF₃ alone) and 0.33 eV (35%) for 4 reactions that form gaseous acetylacetonates. In the first two groups its values mostly lie above the enthalpies. On r²SCAN+rVV10's structures the four shares were 4, 8, 50 and 52% in HSE06-D3(BJ); 11, 10, 39 and 46% in rev-vdW-DF2; 43, 42, 41 and 53% in RPBE; 4, 5, 35 and 24% in ωB97M-V.", "Energies are electronic ones, extrapolated to no smearing, with no zero-point, thermal or entropy terms and no spin–orbit coupling. They hold for this slab and coverage, and the slab's size wasn't varied for this case.", "These are differences between minima. No barrier was calculated, nor any decomposition of the ligands, and each gas is the one written molecule, though some would condense or form larger ones."], "values": [{"quantity": "energy to take up the last ligand from its acid", "definition": "[the surface with 1 NMe₂ on its Pd atom and 1 Cl fewer] + HNMe₂ → [the surface with 2 NMe₂ on its Pd atom and 2 Cl fewer] + HCl", "eV": {"r²SCAN+rVV10": 0.24, "HSE06-D3(BJ)": 0.32, "rev-vdW-DF2": 0.14, "RPBE": 0.12}, "agreement": "The 3 methods with dispersion agree on the sign, and span 0.18 eV, or 75% of r²SCAN+rVV10's value. RPBE, without dispersion, has the same sign as r²SCAN+rVV10."}, {"quantity": "energy for the atom to leave with its ligands", "definition": "[the surface with 2 NMe₂ on its Pd atom and 2 Cl fewer] → [the surface without its Pd atom and 2 Cl] + Pd(NMe₂)₂", "eV": {"r²SCAN+rVV10": 5.82, "HSE06-D3(BJ)": 6.25, "rev-vdW-DF2": 5.02, "RPBE": 2.93}, "agreement": "The 3 methods with dispersion agree on the sign, and span 1.23 eV, or 21% of r²SCAN+rVV10's value. RPBE, without dispersion, has the same sign as r²SCAN+rVV10."}, {"quantity": "energy for the atom to leave as its plain halide", "definition": "[the starting surface] → [the surface without its Pd atom and 2 Cl] + PdCl₂", "eV": {"r²SCAN+rVV10": 5.25, "HSE06-D3(BJ)": 5.58, "rev-vdW-DF2": 4.62, "RPBE": 2.37}, "agreement": "The 3 methods with dispersion agree on the sign, and span 0.96 eV, or 18% of r²SCAN+rVV10's value. RPBE, without dispersion, has the same sign as r²SCAN+rVV10."}, {"quantity": "energy of the whole removal from this site", "definition": "[the starting surface] + 2 HNMe₂ → [the surface without its Pd atom and 2 Cl] + Pd(NMe₂)₂ + 2 HCl", "eV": {"r²SCAN+rVV10": 5.96, "HSE06-D3(BJ)": 6.57, "rev-vdW-DF2": 5.02, "RPBE": 3.08}, "agreement": "The 3 methods with dispersion agree on the sign, and span 1.55 eV, or 26% of r²SCAN+rVV10's value. RPBE, without dispersion, has the same sign as r²SCAN+rVV10."}, {"quantity": "energy of the vacancy's healing", "definition": "[the surface without its Pd atom and 2 Cl] → [the surface without its Pd atom and 2 Cl, with its other metal atoms free to change sites]", "eV": {"r²SCAN+rVV10": -1.26, "HSE06-D3(BJ)": -1.17, "rev-vdW-DF2": -1.23, "RPBE": -1.37}, "agreement": "The 3 methods with dispersion agree on the sign, and span 0.09 eV, or 7% of r²SCAN+rVV10's value. RPBE, without dispersion, has the same sign as r²SCAN+rVV10."}, {"quantity": "energy of the whole removal from the bulk crystal", "definition": "[one Pd atom's share of the bulk crystal] + 2 HNMe₂ → Pd(NMe₂)₂ + 2 HCl", "eV": {"r²SCAN+rVV10": 3.67, "HSE06-D3(BJ)": 4.02, "rev-vdW-DF2": 3.09, "RPBE": 2.19}, "agreement": "The 3 methods with dispersion agree on the sign, and span 0.93 eV, or 25% of r²SCAN+rVV10's value. RPBE, without dispersion, has the same sign as r²SCAN+rVV10."}], "notes": ["For PdCl₂, a form whose total moment is 2 μB smaller lies only 0.21 eV higher in r²SCAN+rVV10. The other methods didn't calculate it.", "The energies of leaving and removal are to the vacancy at the atom's own site. Adding the energy of healing gives them once its neighbours have moved."], "states": {"about": "All of these are r²SCAN+rVV10's, unless a key names another method. An atom's number is its place in the cell, and a bonded neighbour is any atom within about 1.3 times the sum of the covalent radii. Atoms' moments are Hirshfeld's. A slab's gap and edges are those of the whole thin slab at its k-points, surface states and underside included, so they aren't the material's own. Those points omit Γ, so they can overstate even the slab's gap, and serve only to compare states. Where a molecule has no bound empty level, its LUMO is a state of its box. The dipole is the whole cell's, and is positive where its positive end is on top. Numbers differ from state to state. Positions are those of the reacting atom, its ligands and their bonded neighbours, or of the atoms around a vacancy, with the vacuum along +z.", "each": [{"state": "the starting surface", "formula": "Pd₂₄Cl₄₈", "bonded_neighbours_Å": {"Pd15": "Cl58 2.31, Cl59 2.31, Cl60 2.31, Cl69 2.31"}, "bonds_that_tie_it_to_the_surface_Å": {"Pd15": [2.31, 2.31, 2.31, 2.31]}, "bader_charges_e": {"Pd15": 0.69}, "gap_eV": {"r²SCAN+rVV10": 1.17, "HSE06-D3(BJ)": 2.55}, "band_edges_from_the_vacuum_eV": {"r²SCAN+rVV10": {"highest_filled": -6.67, "lowest_empty": -5.5}, "HSE06-D3(BJ)": {"highest_filled": -7.51, "lowest_empty": -4.96}}, "dipole_e_Å": 0.0, "positions_Å": "Pd15 13.48 4.01 14.07; Cl58 12.97 1.76 14.23; Cl59 11.26 4.66 14.22; Cl60 13.98 6.27 14.00; Cl69 15.70 3.36 14.00"}, {"state": "the surface with 1 NMe₂ on its Pd atom and 1 Cl fewer", "formula": "Pd₂₄C₂H₆NCl₄₇", "bonded_neighbours_Å": {"Pd15": "N72 2.01, Cl68 2.33, Cl59 2.36, Cl58 2.37"}, "bonds_that_tie_it_to_the_surface_Å": {"Pd15": [2.33, 2.36, 2.37]}, "ligands'_bonds_to_metal_atoms_Å": ["NMe₂: N72–Pd15 2.01, N72–Pd22 2.01"], "rise_from_its_starting_place_Å": 0.35, "bader_charges_e": {"Pd15": 0.68, "N72": -0.93, "sum over the ligands": -0.04}, "gap_eV": {"r²SCAN+rVV10": 1.06, "HSE06-D3(BJ)": 2.42}, "dipole_e_Å": 0.22}, {"state": "the surface with 2 NMe₂ on its Pd atom and 2 Cl fewer", "formula": "Pd₂₄C₄H₁₂N₂Cl₄₆", "other_starts_relaxed_by_dft_lie_higher_by_eV": [0.08], "bonded_neighbours_Å": {"Pd15": "N71 2.06, N80 2.06, Cl58 2.36, Cl67 2.36"}, "bonds_that_tie_it_to_the_surface_Å": {"Pd15": [2.36, 2.36]}, "ligands'_bonds_to_metal_atoms_Å": ["NMe₂: N71–Pd15 2.06, N71–Pd22 2.02", "NMe₂: N80–Pd15 2.06, N80–Pd17 2.02"], "rise_from_its_starting_place_Å": 0.97, "bader_charges_e": {"Pd15": 0.7, "N71": -0.95, "N80": -0.95, "sum over the ligands": -0.23}, "gap_eV": {"r²SCAN+rVV10": 0.81, "HSE06-D3(BJ)": 2.23}, "band_edges_from_the_vacuum_eV": {"r²SCAN+rVV10": {"highest_filled": -6.04, "lowest_empty": -5.23}, "HSE06-D3(BJ)": {"highest_filled": -6.92, "lowest_empty": -4.7}}, "dipole_e_Å": 0.22, "positions_Å": "Pd15 13.41 3.92 15.03; Pd17 11.60 6.64 14.70; Pd22 15.17 1.20 14.69; Cl58 11.10 4.39 15.13; Cl67 15.73 3.47 14.91; N71 13.33 1.87 15.19; C72 12.36 1.34 14.25; C73 13.02 1.47 16.56; H74 11.36 1.74 14.48; H75 12.31 0.25 14.30; H76 12.63 1.64 13.24; H77 13.01 0.37 16.64; H78 12.03 1.85 16.83; H79 13.76 1.88 17.25; N80 13.50 5.97 14.84; C81 14.19 6.61 15.96; C82 14.16 6.25 13.58; H83 13.67 6.41 16.89; H84 14.25 7.69 15.81; H85 15.21 6.21 16.03; H86 15.20 5.90 13.61; H87 14.15 7.32 13.35; H88 13.64 5.71 12.78"}, {"state": "HNMe₂", "formula": "C₂H₇N", "bonded_neighbours_Å": {"H1": "N2 1.01"}, "bader_charges_e": {"H1": 0.34, "N2": -1.03}}, {"state": "HCl", "formula": "HCl", "bonded_neighbours_Å": {"H1": "Cl2 1.28"}, "bader_charges_e": {"H1": 0.29, "Cl2": -0.29}}, {"state": "the surface without its Pd atom and 2 Cl", "formula": "Pd₂₃Cl₄₆", "other_starts_relaxed_by_dft_lie_higher_by_eV": [0.06, 0.14, 0.23, 0.41], "bonded_neighbours_Å": {"Cl57": "Pd16 2.24", "Cl66": "Pd21 2.24", "Pd16": "Cl57 2.24, Cl60 2.31, Cl59 2.38, Cl41 2.42", "Pd21": "Cl66 2.24, Cl65 2.31, Cl62 2.38, Cl40 2.42"}, "gap_eV": {"r²SCAN+rVV10": 0.56, "HSE06-D3(BJ)": 1.68}, "dipole_e_Å": -0.51, "positions_Å": "Pd16 12.09 7.14 13.87; Pd21 15.55 1.28 13.87; Cl57 14.22 6.67 14.40; Cl66 16.16 3.37 14.40"}, {"state": "Pd(NMe₂)₂", "formula": "PdC₄H₁₂N₂", "other_starts_relaxed_by_dft_lie_higher_by_eV": [0.0], "bonded_neighbours_Å": {"Pd1": "N2 1.89, N11 1.89"}, "bader_charges_e": {"Pd1": 0.35, "N2": -0.96, "N11": -0.96}, "moments_muB": {"molecule": 0.0, "N2": -0.11, "N11": 0.11}, "homo_lumo_gap_eV": {"r²SCAN+rVV10": 1.13, "HSE06-D3(BJ)": 2.17}, "positions_Å": "Pd1 8.87 9.99 8.69; N2 8.32 8.19 8.84; C3 8.33 7.27 7.72; C4 7.43 7.73 9.88; H5 9.01 7.62 6.95; H6 7.32 7.16 7.29; H7 8.65 6.28 8.05; H8 7.43 8.42 10.71; H9 6.40 7.62 9.50; H10 7.75 6.74 10.23; N11 8.79 11.83 8.26; C12 8.06 12.78 9.06; C13 9.00 12.32 6.92; H14 7.91 12.41 10.07; H15 7.09 13.02 8.61; H16 8.62 13.73 9.11; H17 9.54 11.60 6.32; H18 8.04 12.56 6.43; H19 9.57 13.26 6.95"}, {"state": "PdCl₂", "formula": "PdCl₂", "other_starts_relaxed_by_dft_lie_higher_by_eV": [0.21], "bonded_neighbours_Å": {"Pd1": "Cl2 2.18, Cl3 2.18"}, "bader_charges_e": {"Pd1": 0.68, "Cl3": -0.34}, "moments_muB": {"molecule": 2.0, "Pd1": 1.11, "Cl2": 0.44, "Cl3": 0.44}}, {"state": "the surface without its Pd atom and 2 Cl, with its other metal atoms free to change sites", "formula": "Pd₂₃Cl₄₆", "other_starts_relaxed_by_dft_lie_higher_by_eV": [0.2], "bonded_neighbours_Å": {"Pd7": "Cl54 2.34, Cl42 2.34, Cl66 2.35, Cl57 2.35", "Cl66": "Pd21 2.31, Pd7 2.35", "Cl57": "Pd16 2.31, Pd7 2.35", "Pd21": "Cl66 2.31, Cl40 2.32, Cl62 2.32, Cl65 2.35", "Pd16": "Cl57 2.31, Cl41 2.32, Cl59 2.32, Cl60 2.35"}, "gap_eV": {"r²SCAN+rVV10": 1.15, "HSE06-D3(BJ)": 2.52}, "dipole_e_Å": -0.06}]}, "run_times": ["r²SCAN+rVV10 relaxation in our DFT code, with the learned potential PET-MAD choosing the steps, 11 runs (69 to 88 atoms): 73 to 302 s each on 16 vCPUs (AMD EPYC, Intel Xeon).", "r²SCAN+rVV10 single point in our DFT code, with a search for lower electronic states, 11 runs (69 to 88 atoms): 281 to 796 s each on 16 vCPUs (AMD EPYC, Intel Xeon, Intel Xeon 6975P-C).", "search for low forms with the learned potential PET-MAD and D3(BJ), 7 runs (69 to 88 atoms): 886 to 2,567 s each on 16 vCPUs (AMD EPYC, Intel Xeon).", "search for low forms with the learned potential PET-MAD and D3(BJ) (72 atoms): 935 s on 32 vCPUs (AMD EPYC).", "rev-vdW-DF2 single point in our DFT code, with a search for lower electronic states, 5 runs (69 to 88 atoms): 170 to 376 s each on 16 vCPUs (AMD EPYC, Intel Xeon).", "RPBE single point in our DFT code, with a search for lower electronic states, 5 runs (69 to 88 atoms): 154 to 560 s each on 16 vCPUs (AMD EPYC, Intel Xeon).", "HSE06-D3(BJ) single point in our DFT code, with a search for lower electronic states, 2 runs (69 to 72 atoms): 30 to 31 s each on one H200.", "HSE06-D3(BJ) single point in our DFT code, with a search for lower electronic states, 3 runs (69 to 88 atoms): 38 to 82 s each on one H100.", "search for a molecule's low forms with the learned potential OrbMol-v2, 4 runs (2 to 19 atoms): 9 to 104 s each on 8 vCPUs (AMD EPYC, Intel Xeon).", "r²SCAN+rVV10 relaxation of a molecule in our DFT code, with the learned potential OrbMol-v2 choosing the steps, 6 runs (2 to 19 atoms): 13 to 570 s each on 16 vCPUs (AMD EPYC, Intel Xeon).", "r²SCAN+rVV10 single point of a molecule in our DFT code, with a search for lower electronic states, 5 runs (2 to 19 atoms): 37 to 562 s each on 8 vCPUs (AMD EPYC, Intel Xeon).", "rev-vdW-DF2 single point of a molecule in our DFT code, with a search for lower electronic states, 3 runs (2 to 10 atoms): 21 to 48 s each on 8 vCPUs (AMD EPYC).", "RPBE single point of a molecule in our DFT code, with a search for lower electronic states, 3 runs (2 to 10 atoms): 9 to 41 s each on 8 vCPUs (AMD EPYC).", "HSE06-D3(BJ) single point of a molecule in our DFT code, with a search for lower electronic states, 2 runs (2 to 10 atoms): 17 to 29 s each on 8 vCPUs (AMD EPYC).", "ωB97M-V single point of a molecule in our DFT code, with a search for lower electronic states, 2 runs (2 to 10 atoms): 60 to 83 s each on 8 vCPUs (AMD EPYC).", "r²SCAN+rVV10 single point of a molecule in our DFT code, with a search for lower electronic states (19 atoms): 145 s on 16 vCPUs (AMD EPYC).", "rev-vdW-DF2 single point of a molecule in our DFT code, with a search for lower electronic states (19 atoms): 98 s on 16 vCPUs (Intel Xeon).", "RPBE single point of a molecule in our DFT code, with a search for lower electronic states (19 atoms): 67 s on 16 vCPUs (Intel Xeon).", "HSE06-D3(BJ) single point of a molecule in our DFT code, with a search for lower electronic states (19 atoms): 17 s on one H100.", "ωB97M-V single point of a molecule in our DFT code, with a search for lower electronic states (19 atoms): 39 s on one H100.", "HSE06-D3(BJ) single point of a molecule in our DFT code, with a search for lower electronic states (3 atoms): 18 s on one H200.", "ωB97M-V single point of a molecule in our DFT code, with a search for lower electronic states (3 atoms): 37 s on one H200.", "r²SCAN+rVV10 single point of the bulk crystal in our DFT code, with a search for lower electronic states (6 atoms): 10 s on 16 vCPUs (AMD EPYC).", "rev-vdW-DF2 single point of the bulk crystal in our DFT code, with a search for lower electronic states (6 atoms): 7 s on 16 vCPUs (AMD EPYC).", "RPBE single point of the bulk crystal in our DFT code, with a search for lower electronic states (6 atoms): 5 s on 16 vCPUs (AMD EPYC).", "HSE06-D3(BJ) single point of the bulk crystal in our DFT code, with a search for lower electronic states (6 atoms): 12 s on one H200."]}